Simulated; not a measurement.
{"material": "amorphous Si₅₆Al₂₄B₂₀ oxynitride with 49% N", "nominal_atomic_percent": {"Al": 9.88, "B": 8.23, "N": 28.83, "O": 30.01, "Si": 23.05}, "how_its_cells_were_made": "The learned potential PET-MAD-S 1.6 cooled 6 melts of about 99 atoms (starting temperature 4200 to 4500 K) at 120 K/ps, with its pressure corrected to DFT's, to 45% of their starting temperature, and then to 300 K in a few ps. VASP, in r²SCAN+rVV10 without spin, then relaxed each glass's atoms and volume at 0 K. Springs kept the hot anions from pairing. So fast a quench leaves more disorder than a real glass has, and the composition may really crystallise or unmix.", "caution": "Some of these results are doubtful; see the notes after them.", "cell": "Number 1 of 6. One cell's values scatter about the glass's.", "atoms_in_the_cell": {"Al": 10, "B": 8, "N": 28, "O": 29, "Si": 22}, "structure": {"method": "A learned potential's quench, last relaxed in r²SCAN+rVV10 by our DFT code.", "cubic_cell_side_angstrom": 10.427, "positions_angstrom": {"Al": [[0.42, 8.32, 3.32], [1.13, 1.68, 7.32], [6.0, 3.98, 4.9], [10.41, 1.31, 9.79], [9.18, 8.04, 5.51], [10.17, 1.84, 4.19], [6.22, 9.76, 1.5], [8.99, 0.44, 7.33], [3.13, 3.71, 3.93], [4.0, 6.55, 4.71]], "B": [[10.18, 6.37, 2.06], [0.89, 9.7, 7.5], [5.21, 2.91, 9.69], [10.06, 3.68, 8.28], [2.44, 6.67, 2.07], [8.44, 7.88, 2.57], [3.2, 3.41, 8.39], [2.44, 1.2, 3.94]], "N": [[7.97, 7.06, 6.57], [3.26, 5.93, 1.05], [9.02, 7.1, 1.45], [0.73, 8.18, 7.57], [9.17, 4.19, 7.39], [3.37, 2.02, 4.67], [7.24, 8.62, 2.46], [5.41, 3.85, 0.28], [4.89, 0.83, 6.98], [10.28, 6.03, 5.68], [6.37, 2.19, 9.06], [0.09, 0.25, 8.27], [2.56, 10.18, 3.8], [8.44, 1.29, 3.75], [5.68, 7.39, 4.83], [3.27, 4.83, 8.63], [1.69, 0.02, 6.56], [6.33, 9.97, 4.97], [7.65, 1.67, 6.48], [0.42, 2.83, 8.86], [2.64, 2.75, 7.22], [1.19, 8.26, 5.0], [2.85, 6.49, 6.25], [9.17, 7.85, 3.77], [5.91, 8.66, 7.43], [4.95, 9.4, 2.69], [1.08, 6.93, 2.15], [7.66, 4.42, 5.52]], "O": [[1.77, 4.75, 4.18], [7.74, 10.28, 8.52], [5.3, 3.12, 6.46], [3.57, 3.6, 2.27], [8.84, 9.85, 5.86], [1.3, 6.35, 9.65], [5.37, 6.03, 7.1], [7.69, 5.31, 10.41], [8.76, 1.31, 10.35], [10.03, 1.82, 6.12], [3.67, 7.18, 8.9], [3.25, 7.4, 3.14], [1.29, 1.81, 3.5], [7.8, 3.4, 1.81], [2.68, 9.22, 1.24], [6.17, 2.67, 3.72], [3.98, 2.59, 9.19], [9.91, 5.26, 2.84], [6.14, 10.05, 10.14], [6.75, 1.11, 1.43], [5.84, 5.31, 2.1], [4.45, 4.81, 4.54], [7.14, 7.81, 9.8], [1.22, 0.85, 0.44], [9.38, 6.9, 9.16], [0.54, 8.8, 10.23], [3.83, 9.06, 5.79], [9.86, 3.55, 4.64], [0.27, 9.69, 2.28]], "Si": [[6.1, 8.69, 3.76], [2.32, 9.51, 5.34], [1.16, 9.77, 0.96], [7.73, 0.45, 5.06], [6.29, 7.24, 6.45], [6.14, 1.93, 7.35], [4.41, 4.67, 1.46], [8.67, 5.54, 6.37], [6.7, 9.04, 8.87], [0.41, 7.6, 9.18], [6.83, 4.47, 1.05], [7.22, 1.04, 10.04], [0.2, 4.98, 4.28], [8.74, 3.12, 6.03], [7.29, 2.13, 2.71], [5.2, 9.75, 6.29], [8.31, 6.8, 10.37], [3.86, 2.07, 6.27], [3.36, 9.14, 2.7], [1.25, 7.09, 6.22], [3.8, 6.13, 7.61], [2.88, 6.04, 9.81]]}}, "density": {"method": "The volume that VASP's r²SCAN+rVV10 gave after the learned potential's quench.", "known_error": "It was 4% from the measured density (root mean square) in 45 oxide glasses and dense films.", "g_per_cm3": 2.68}, "thermal_conductivity": {"method": "Calculated by the harmonic theory of Allen and Feldman, in r²SCAN+rVV10 without spin, by our plane-wave PAW DFT code. That relaxed the cell's atoms again at its volume, to 0.003 eV/Å, and found its force constants by perturbation theory, at 500 eV and Γ. They were interpolated to 4×4×4 wavevectors, with the long-ranged forces of the Born charges. A mode's diffusivity sums its couplings to the others by the heat flux, and we gave that sum's delta function a Gaussian's standard deviation of 1.8 meV, which is four spacings of the lower half of the modes. The modes have Bose–Einstein statistics, and the structure is frozen at every temperature. Anharmonicity, the long free paths of sound waves, any electrons' heat and a film's interfaces are left out.", "known_error": "It usually reads low, and it failed its check on films. For about 55 bulk oxide glasses at room temperature, it gave a median 0.8 of the measured value, and 0.65 to 1.1 for eight in ten. About a quarter of those were measured as diffusivities, which we multiplied by our own heat capacities. For 19 oxide and nitride films the median was 0.8 too, but that range was 0.5 to 1.6, and it predicted the changes between one laboratory's films no better than assuming none. In–Zn and In–Ga–Zn oxides read 0.45 to 0.75, and no oxide of Hf or Zr could be checked. Other temperatures are nearly unchecked, and the cold values can be much lower still, as Si₃N₄'s was at 100 K.", "at_300_k_w_per_m_k": 1.1, "along_x_y_and_z_at_300_k_w_per_m_k": [1.19, 1.02, 1.1], "by_temperature_w_per_m_k": {"100 K": 0.441, "150 K": 0.682, "200 K": 0.864, "250 K": 1.0, "300 K": 1.1, "400 K": 1.24, "500 K": 1.33, "600 K": 1.38}}, "dielectric_response": {"method": "Perturbation theory in r²SCAN+rVV10 by our DFT code, on a shifted 2×2×2 mesh, with the ions' part from the harmonic modes at Γ. One soft mode can dominate that part in a cell.", "known_error": "These weren't themselves checked against measurements. In 356 oxide cells both constants were a median 2% above those of a method in VASP, whose static constant erred by about 25% against measured oxides. That one was 1.6 to 1.8 times too high for five of nine films with much La or Zr, and only 0.4 to 0.6 of the four highest measured constants, those of Nb₂O₅, SrTa₂O₆, LaLuO₃ and a bismuth borate.", "electronic_dielectric_constant": 3.11, "static_dielectric_constant": 6.94, "mean_born_charges_e": {"Al": 2.75, "B": 2.07, "N": -2.17, "O": -1.84, "Si": 3.19}}, "notes_on_the_results": {"caution": ["In this cell, as last relaxed in r²SCAN+rVV10 by our DFT code, boron has only two neighbours within 2 Å at 1 of 8 sites. The learned potential's fast quench often leaves such atoms, which a real glass needn't have. In r²SCAN+rVV10, cells with them typically have a harmonic mode at 1,800 to 2,100 cm⁻¹, which cells without them lack."]}, "run_times": ["r²SCAN+rVV10 relaxation, perturbation theory with a field and Allen–Feldman sums in our DFT code (97 atoms): 329 s on 16 vCPUs (AMD EPYC)."]}